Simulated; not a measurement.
{"formula": "Ta6W3Ru", "space_group": "P2_1/m", "property": "orbital make-up of the electronic states", "method": {"name": "r²SCAN, with Löwdin's projections of the states", "program": "our DFT code", "known_error": "In our tests on 61 crystals, our DFT code and VASP agreed within 0.05 eV on a centre and 1 point on a share nine times in ten, but another choice of orbitals often changes a share by 10 to 60% of itself, and typically moves a centre by 0.1 eV, or by 0.3 for an early metal's d and 0.7 for a metal's p."}, "notes": ["Our DFT code projects the states on free atoms' orbitals, made orthogonal by Löwdin's method, and our own script averages over energy, so counts and shares are approximate.", "A shell's centre is the mean energy of the middle 80% of its filled states, over all its element's atoms, and its marks are the means around their 10% and 90% points. Its count includes its share of the bonds, so a formally empty shell has one too.", "Energies are from the Fermi level, and states are counted down to −12 eV, or −17 for Ta 5d and W 5d. A shell may have gaps between its marks, so its centre is a mean and needn't be a level. Weight in a distant band can pull a mark far out, and the centre too.", "Densities of states are of both spins, and are converged to about 5%, except beside narrow peaks and in dips. Those at the Fermi level are averaged over about 0.1 eV, so beside a steep edge they take in its tail.", "The rest of the states lies in shells that aren't named, such as most elements' outer s, or in no orbital, as between the atoms. Most metals' empty p shells aren't projected on, so their neighbours' counts and shares take in part of that weight.", "These states are calculated without spin–orbit coupling, which would split Ta 5d and W 5d."], "structure": {"cell": {"a": 7.892, "b": 4.573, "c": 9.658, "beta": 105.77}, "sites": [["Ta", "2e", 0.0459, 0.25, 0.399], ["Ta", "2e", 0.253, 0.25, 0.9972], ["Ta", "2e", 0.3499, 0.25, 0.2994], ["Ta", "2e", 0.4468, 0.25, 0.6029], ["Ta", "2e", 0.6511, 0.25, 0.1957], ["Ta", "2e", 0.8538, 0.25, 0.8044], ["W", "2e", 0.1509, 0.25, 0.7011], ["W", "2e", 0.7468, 0.25, 0.5], ["W", "2e", 0.951, 0.25, 0.1005], ["Ru", "2e", 0.5497, 0.25, 0.9019]], "relaxed_in": "r²SCAN", "starting_structure": "a calculated one from the Alexandria database"}, "values": {"filled_shells": {"Ta 5d": {"electrons_per_atom": 4.0, "centre_eV": -2.22, "lower_mark_eV": -4.4, "upper_mark_eV": -0.5}, "W 5d": {"electrons_per_atom": 5.0, "centre_eV": -2.14, "lower_mark_eV": -4.3, "upper_mark_eV": -0.6}, "Ru 4d": {"electrons_per_atom": 7.3, "centre_eV": -2.96, "lower_mark_eV": -4.6, "upper_mark_eV": -1.3}}, "states_at_the_fermi_level_per_eV_per_atom": 0.52, "mean_states_per_eV_per_atom_in_ranges_from_the_fermi_level": {"−1.5 to 0 eV": 1.13, "−0.3 to 0 eV": 0.75, "0 to 0.3 eV": 0.46, "0 to 1.5 eV": 0.52}, "shares_at_the_fermi_level_percent": {"Ta 5d": 51, "W 5d": 26, "Ru 4d": 5, "the rest": 18}, "states_at_the_fermi_level_per_eV_per_atom_of_its_element": {"Ta 5d": 0.44, "W 5d": 0.45, "Ru 4d": 0.24}}, "ground_state": {"method": "r²SCAN", "program": "our DFT code", "energy_above_hull_meV_per_atom": 13, "magnetic_order": "none"}, "notes_on_the_results": {"notes": ["Within 1.5 eV of the Fermi level the density of states, per eV and atom and averaged over about 0.1 eV, is highest (1.45) at −1.10 eV. It stays above half of that from −2.93 to −0.12 eV, which reaches beyond those 1.5 eV. Within 1.5 eV of the Fermi level it is lowest (0.40) at +0.60 eV."]}, "run_times": {"this_property": ["Our DFT code, r²SCAN single point with density of states (20 atoms, 160 k-points, 882-point k-mesh for the density of states): 2.3 min on 16 vCPUs (Intel Xeon)."]}}